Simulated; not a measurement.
{"formula": "CaSi2O5", "space_group": "P-1", "property": "point defect", "of": {"defect": "F on O's site", "site": ["O", "2i", 0.0696, 0.199, 0.387]}, "method": {"name": "HSE06 supercell at one k-point, with the atoms held where r²SCAN left them after a search in PBEsol, and corrected for its size", "program": "VASP 6.6.1, with our DFT code for the band gap and the permittivities, and pydefect 0.10.1 for the correction"}, "notes": ["Only the nearest neighbours are listed, so longer bonds may be left out.", "The remaining notes are on the crystal's structure and ground state.", "The measured crystal that matches it was made under high pressure, and may be only metastable at normal pressure.", "The gap in r²SCAN is typically 20 to 30% too narrow, by our tests."], "caution": "Some of these results are doubtful; see the notes after them.", "structure": {"cell": {"a": 6.52, "b": 7.243, "c": 7.55, "alpha": 69.52, "beta": 81.62, "gamma": 84.79}, "sites": [["Ca", "2i", 0.113, 0.5291, 0.2134], ["Ca", "2i", 0.318, 0.9587, 0.3202], ["Si", "1a", 0, 0, 0], ["Si", "1h", 0.5, 0.5, 0.5], ["Si", "2i", 0.1581, 0.1841, 0.5785], ["Si", "2i", 0.3, 0.7468, 0.778], ["Si", "2i", 0.3739, 0.3015, 0.93], ["O", "2i", 0.025, 0.8477, 0.2417], ["O", "2i", 0.0696, 0.199, 0.387], ["O", "2i", 0.1204, 0.8054, 0.9339], ["O", "2i", 0.2167, 0.496, 0.9002], ["O", "2i", 0.2496, 0.3998, 0.5386], ["O", "2i", 0.2537, 0.1002, 0.9853], ["O", "2i", 0.3263, 0.9985, 0.6338], ["O", "2i", 0.3846, 0.6893, 0.5809], ["O", "2i", 0.4499, 0.6573, 0.2554], ["O", "2i", 0.4779, 0.2761, 0.1231]], "relaxed_in": "r²SCAN", "starting_structure": "a measured one from the Crystallography Open Database"}, "values": {"host_band_gap_eV": 6.94, "stable_charges": [1, -1], "transition_levels": [{"charges": "+1/-1", "above_valence_band_eV": 5.2, "below_conduction_band_eV": 1.74}]}, "ground_state": {"method": "r²SCAN", "program": "our DFT code", "energy_above_hull_meV_per_atom": 62, "magnetic_order": "none"}, "notes_on_the_results": {"notes": ["Charges from +1 to −1 were calculated, in a supercell of 128 atoms whose images lie 10.4 Å apart. There, at one mean-value k-point, away from Γ, VASP relaxed 13 defect structures with PBEsol, and then, with r²SCAN, the best at each charge that the defect held. A relaxation stops, often at its first step in the second functional, once it is predicted to gain under 4 meV more in the first or 8 meV in the second, and that gain is counted. One that runs out of steps may have up to 50 meV left. The size correction (after Kumagai and Oba) uses a static permittivity of 8.5 to 10.2 by axis. Of three sites it is on the one that is lowest at a charge of +1, by 0.20 and 0.47 eV in PBEsol. Its other charges were started only there, and on another site its levels may differ. Of the ten sites that O has, only three were calculated.", "VASP then ran HSE06 on three of the defect's structures and on the perfect cell, with the atoms held. Those are the states that were stable in r²SCAN or might become so, and the hybrid hasn't tested any other charge. The valence-band top is the perfect cell's highest level, moved by r²SCAN's step from its k-point to the true top, and the gap of 6.9 eV is HSE06's by our DFT code.", "As the Fermi level rises through the gap, the defect's charge goes from +1 to −1. (+1/−1) lies 5.20 eV above the valence-band top and 1.74 eV below the conduction-band bottom. It takes more than one electron at once (negative U), and there the charge 0 lies 0.72 eV higher.", "Counting from the valence-band top, the study from r²SCAN's energies, in the same gap, has (+1/0) at 5.13 eV; (0/−1) unsettled at 5.37 eV. That study's energy at a charge of 0 isn't plain r²SCAN's, whose self-interaction tends to spread a carrier. The trapped electron's energy is taken from its orbital, as calculated in the same structure without that carrier. Not all of that study's levels are settled.", "At a charge of +1, it has 1 Si at 1.67 Å and 2 Ca at 2.42 to 2.53 Å, where O had 1 Si at 1.60 Å and 2 Ca at 2.31 to 2.40 Å. At a charge of −1, it has 1 Si at 2.01 Å and 3 Ca at 2.32 to 2.80 Å, where O had 1 Si at 1.60 Å and 2 Ca at 2.31 to 2.40 Å (of which 1 Si is now 3.13 Å away), and lies 0.7 Å off the site, and one Si atom has moved 1.0 Å away from the defect's site.", "With self-interaction taken out, the study in r²SCAN traps an electron 1.81 eV from the conduction-band bottom, at a charge of 0. Methods can differ by half an eV or more on such a carrier, even on one structure.", "HSE06 often makes so wide a gap too narrow, by a few tenths of an eV or, in the widest, by over 2 eV, so levels may lie further from one edge or both than is given, and one just inside the true gap may be missed.", "Another form of this crystal is 1 meV per atom lower, so this one may be unstable to a distortion that this supercell can't hold."], "on_the_method": {"known_error": "Twenty donors' levels were 0.13 eV from measured ones on average, but the eight deeper than 0.1 eV were 0.3 off and the worst 1.2."}}, "run_times": {"this_property": ["Our DFT code, r²SCAN single point (32 atoms, 36 k-points): 7 s on 16 vCPUs (AMD EPYC).", "Our DFT code, HSE06 single point with band energies (32 atoms, 18 k-points, bands at 2 k-points): 1.8 min on 16 vCPUs (AMD EPYC).", "Our DFT code, r²SCAN single point with band energies (32 atoms, 60 k-points, bands at 4 k-points): 11 s on 16 vCPUs (AMD EPYC).", "Our DFT code, r²SCAN DFPT Γ-point phonons, permittivity and Born charges with their ground state (32 atoms, 36 k-points, further k-points of its own for the field's response): 86 s on 16 vCPUs (AMD EPYC).", "pydefect, finite-size charge corrections, 17 runs: 2 to 4 s each on 4 vCPUs (AMD EPYC), summing to 45 s.", "Its runs, timed or not, include those on the perfect crystal, and the semilocal search for the defect's structures."]}}